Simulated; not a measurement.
{"formula": "CsKEu2I6", "space_group": "Amm2", "property": "relaxed structure and formation energy", "method": {"name": "r²SCAN+rVV10", "program": "our DFT code"}, "notes": ["The values with spin–orbit coupling rest on a further run, with no atom moved and the spins started along c. All the others leave it out. In our tests on six compounds, our DFT code and VASP differed by 0.01 eV per atom on average in the coupling's effect on the formation energy.", "A label such as I1 counts that element's sites, in the structure's order.", "Our list of phases has no other structure of this formula, so none was compared.", "r²SCAN can make the volume of a compound of divalent Eu 5% too small.", "With spin–orbit coupling a gap in r²SCAN+rVV10 is usually too narrow, so it needn't be nearer the real one than the gap without.", "r²SCAN+rVV10 can choose the wrong magnetic order, or give one to a crystal that really has none."], "caution": "Some of these results are doubtful; see the notes after them.", "values": {"formation_energy_eV_per_atom": -1.78, "energy_above_hull_meV_per_atom": 53, "cohesive_energy_eV_per_atom": 3.3, "band_gap_eV": 1.25, "gap_is_direct": true, "least_direct_gap_eV": 1.25, "density_g_per_cm3": 4.34, "volume_Å3_per_atom": 47.38, "magnetic_order": "ferromagnetic", "kind_of_order_is_decided_in_this_method": false, "net_moment_μB_per_formula_unit": 14.0, "formation_energy_with_spin_orbit_eV_per_atom": -1.761, "band_gap_with_spin_orbit_eV": 0.97, "dimensions_of_bonding": 3, "is_polar": true, "nearest_neighbours_Å": {"Eu–I": 3.17, "K–I": 3.72, "Cs–I": 3.83}, "neighbours": {"Cs": "8 I at 3.83 to 4.38 Å [distorted CsI₈ cube; 4 more I at 5.13 Å]", "K": "6 I (2 at 3.72 and 4 at 3.85 Å) [2 more I at 4.57 Å]", "Eu": "6 I at 3.17 to 3.21 Å [EuI₆ octahedron]", "I1 and I2": "2 Eu at 3.17 to 3.18 Å (145 to 149° apart) and 2 Cs at 3.83 to 3.86 Å", "I3": "2 Eu at 3.20 Å (173° apart), 1 K at 3.72 Å and 2 Cs at 4.25 and 4.38 Å", "I4": "2 Eu at 3.19 and 3.21 Å (145° apart) and 2 K at 3.85 Å"}, "lowest_mixture_of_other_formulas": [{"formula": "CsEu2I5", "space_group": "P2_1/c", "share_of_atoms": 0.8, "formation_energy_eV_per_atom": -1.868, "structure_is_from": "the Materials Project"}, {"formula": "KI", "space_group": "Fm-3m", "share_of_atoms": 0.2, "formation_energy_eV_per_atom": -1.693, "structure_is_from": "the Materials Project"}], "energy_above_that_mixture_meV_per_atom": 53}, "structure": {"cell": {"a": 6.379, "b": 12.17, "c": 12.205}, "sites": [["Cs", "2a", 0, 0, 0], ["K", "2a", 0, 0, 0.4458], ["Eu", "4e", 0.5, 0.2478, 0.7468], ["I", "2b", 0.5, 0, 0.1777], ["I", "2b", 0.5, 0, 0.8257], ["I", "4d", 0, 0.238, 0.2546], ["I", "4e", 0.5, 0.1701, 0.4971]], "relaxed_in": "r²SCAN+rVV10", "before_relaxation": {"source": "a calculated one, made by putting other elements into a structure from the Materials Project or the Crystallography Open Database and relaxing it with the learned potential PET-OMat", "space_group": "Amm2", "cell": {"a": 6.438, "b": 12.362, "c": 12.384}, "sites": [["Cs", "2a", 0, 0, 0], ["K", "2a", 0, 0, 0.4603], ["Eu", "4e", 0.5, 0.249, 0.7464], ["I", "2b", 0.5, 0, 0.1804], ["I", "2b", 0.5, 0, 0.8199], ["I", "4d", 0, 0.2358, 0.2583], ["I", "4e", 0.5, 0.1724, 0.4974]]}}, "notes_on_the_results": {"notes": ["DFT reaches this structure both by itself and after a learned potential has taken the relaxation's first steps. No distortion of lower symmetry was looked for, except any that an order of spins or orbitals brings, so the crystal may be unstable against one.", "The hull is built from a list of measured and predicted phases of these elements, in the same method. Most of those were relaxed by a learned potential and then loosely by DFT, which in a few left the potential's cell as it was. Where a further search of such a phase's structure and magnetic order ended lower and lowers the hull, that result counts.", "Another state ties with parallel spins, which are shown by convention.", "The lowest orders that were compared lie within 1 meV per magnetic atom of each other, so in this method the crystal would order only below about 10 K, if at all, unless other pairs of spins couple more strongly.", "Through its 6 I, Eu shares corners with 6 Eu (Eu–I–Eu 145 to 173°). That count leaves out Cs and K.", "The formation energy is relative to bcc Cs, bcc K, distorted bcc Eu (antiferromagnetic in r²SCAN+rVV10) and solid I₂.", "The magnetic order is undecided, since the lowest states are too close to rank with confidence.", "The gap depends on the order: in r²SCAN+rVV10 and on the same k-points, another state, with opposed spins and no net moment, has a gap that is 0.20 eV wider.", "The band gap is direct, at Γ. Both edges of the gap belong to the majority spin. r²SCAN puts europium's filled 4f states too high, so the real gap may be much wider than r²SCAN's."], "on_the_method": {"known_error": "On compounds with a large volume per atom in our tests, it missed measured formation enthalpies by 0.06 eV per atom and volumes by 1.7% on average. Its competing phases and elements may have used any of our builds. Put on one zero, their energies agreed within 0.13 meV per atom in nine of ten, but about one magnetic run in fifty ended in another state."}}, "run_times": {"relaxation_and_ground_state": ["The learned potential PET-OMat, first guess at the structure, which DFT may not use (10 atoms): 9 s on 4 vCPUs (AMD EPYC).", "Our DFT code, r²SCAN+rVV10 single point, 11 runs (spin-polarised): from 19 s (10 atoms, 16 k-points, light settings) to 45 s (20 atoms, 8 k-points, light settings) on 4 vCPUs (Intel Xeon), summing to 6.5 min.", "Our DFT code, r²SCAN+rVV10 single point, 4 runs (20 atoms, 8 k-points, spin-polarised, light settings): 9 to 14 s each on 16 vCPUs, summing to 47 s.", "Our DFT code, r²SCAN+rVV10 relaxation, 4 runs (spin-polarised): from 28 s (10 atoms, 24 k-points, 5 steps) to 97 s (20 atoms, 36 k-points, 2 steps) on 16 vCPUs (Intel Xeon), summing to 3.2 min.", "Our DFT code, r²SCAN+rVV10 single point with band energies, 3 runs (10 atoms, spin-polarised): from 16 s (3×3×3 k-mesh, bands at 12 k-points) to 39 s (72 k-points, bands at 48 k-points) on 16 vCPUs (Intel Xeon), summing to 88 s.", "Our DFT code, r²SCAN+rVV10+SOC single point with band energies, 2 runs (10 atoms, 3×3×3 k-mesh): 27 s (bands at 12 k-points) and 41 s (with a search for the band edges over many further k-points) on 16 vCPUs.", "Together these used 2.2 vCPU-hours."]}}